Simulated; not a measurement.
{"property": "hyperfine couplings of a paramagnetic defect, as ESR and ENDOR would see them", "host": "diamond", "formula": "C", "defect": "Mg on a site of C next to O on a site of C", "symbol": "Mg_C–O_C", "charge": 1, "spin_S": "3/2", "method": "Every coupling is calculated by DFT, and not measured, in the plane-wave PAW program VASP 6.6.1 (a patched build), with the tensors as in Szász, Hornos, Marsman and Gali (Phys. Rev. B 88, 075202). Each is under its method's name: the screened hybrid HSE06; DD-PBE0, an unscreened hybrid with a share of 1/ε∞ = 0.173 of exact exchange (with ε∞ from r²SCAN in our DFT code); the meta-GGA r²SCAN; or the GGA PBEsol. With less exact exchange a trapped carrier tends to spread further. The cell has 216 sites, on r²SCAN's lattice from our DFT code, with the Γ point alone, a cutoff of 405 eV and the PAW files C, Mg_pv and O. The starting structure and the spin came from an earlier search over sites, shapes and spins, in r²SCAN and HSE06 in our DFT code. HSE06 relaxed it at that spin, aiming at forces under 0.05 eV/Å. Each method was then made self-consistent at that one structure and spin, from HSE06's orbitals. The contact term includes VASP's perturbative term for the core's polarisation at C and O, which VASP finds with a GGA's potential in every method. It leaves out the frozen core's polarisation at Mg. The calculation is scalar-relativistic, with no spin–orbit coupling, and so has no g shift and no orbital term. It has no vibrations either. Nuclear spins, moments and abundances are from EasySpin's table, after Stone (IAEA INDC(NDS)-0658 and 0650).", "lab_check": "For nuclei other than transition-metal guests' own, the method passed its check against 73 measured couplings of 45 centres: HSE06's median error in a coupling's size was 7%, with 65 within 30%. DD-PBE0's was 7%, r²SCAN's 10% and PBEsol's 19%. HSE06's median error in 16 measured quadrupole couplings' sizes was 8%, and 58 of 71 centres had the point group of their source's model. Signs weren't checked, and many of the measured values were read from abstracts or from others' tables. Another 8 measured centres have no finished calculation.", "known_error": "In tests in HSE06 on a few centres, the largest coupling of the atom with the most spin changed by up to 7% in a cell twice as large (5 centres, in SiC, AlN, Si₃N₄ and HfO₂), by up to 3% with a higher cutoff and finer grids (9 centres), and by under 1% when relaxed further (10). In the first two of those tests, weaker couplings changed by up to 11% and 6%. All of those were at the Γ point. For five more centres in smaller cells of InGaZnO₄, In₂O₃ and ZnO, three of them at a mean-value point, the higher cutoff and finer grids changed none by over 4%. In narrower gaps the spin reaches further, and the errors are larger: for Se⁺ in Si, in PBEsol, 512 sites on a mesh changed the nearest Si's coupling by about 20%, and a weaker one by over a factor of two. Each PAW file was tested on a few small radicals or free ions, against all-electron X2C in PySCF in the same functional, with the coupling's operator by our own code. Each isotope below has VASP's error in a for the worst test with s-like spin, and for the worst with pure p or d spin, whose a comes from polarisation alone, where there was such a test. Those errors are percentages of the all-electron HSE06 value, and a positive one lies on the side away from zero. With p or d spin, much of r²SCAN's and PBEsol's difference from HSE06 in a is this error in the core's treatment, so b and the atoms' spins compare the functionals more fairly. The field gradients weren't tested in that way. Quadrupole couplings of B, Zn, Ga, Ge and In may be somewhat off. Searching 61 defects again, with three times the random moves, found a lower state at 7 of their 183 stable charges (4%).", "definitions": "Couplings are for H = S·A·I, with the state's whole spin S, and include the sign of the isotope's magnetic moment. The isotropic part a is the contact term. The axial part b is half of the dipolar principal value of largest size, so an axial tensor has a + 2b along its axis and a − b across it. At g = 2, 28.0 MHz splits a line by 1 mT. Vzz is the electric field gradient's principal value of largest size, and η is |Vxx − Vyy|/|Vzz|. In the methods other than HSE06, b and Vzz are from the principal values whose axes lie nearest to HSE06's. An atom's spin is the net spin, in electrons, of all the space that is nearer to it than to any other atom, so a vacancy's is shared among its neighbours. The parts by angular momentum are those within its PAW sphere, which misses much of a diffuse orbital and can take in some of a neighbour's. Places are in Å from the defect's middle. They and the axes are in the Cartesian frame of the primitive cell below. A small v is a vacancy.", "notes": ["Another state, with Sz = 1/2, was relaxed too, and in HSE06 lies 0.00 eV above this one, which is too close to tell which is the ground state. That one has opposed spins, and so is a mixture of spin states, whose own energies usually lie further apart."], "structure_in_HSE06": {"in_words": "One Mg lies 0.39 Å from a 4-fold site of C, with 1 O at 1.72 Å and 10 C at 1.87 to 2.58 Å. One O lies 0.49 Å from a 4-fold site of C, with 2 C at 1.42 Å and 1 Mg at 1.72 Å. Those two atoms are 1.72 Å apart.", "atoms_as_element_x_y_z_spin": ["Mg -0.34 0.72 -0.34 0.13", "O 0.34 -0.72 0.34 0.10", "C 1.20 -1.29 -0.63 0.01", "C -0.63 -1.29 1.20 0.01", "C -1.70 1.73 0.44 0.45", "C 0.44 1.73 -1.70 0.45", "C -1.58 -0.32 -1.58 0.37", "C 1.32 0.84 1.32 0.65"]}, "spin_on_all_atoms_by_element": {"HSE06": {"C": 2.77, "Mg": 0.13, "O": 0.1}, "DD-PBE0": {"C": 2.77, "Mg": 0.13, "O": 0.1}, "r²SCAN": {"C": 2.77, "Mg": 0.12, "O": 0.1}, "PBEsol": {"C": 2.76, "Mg": 0.13, "O": 0.11}}, "isotopes": {"¹⁷O": {"I": "5/2", "γ/2π_MHz/T": -5.774, "Q_barn": -0.0256, "natural_abundance_percent": 0.038, "tests_on_radicals": {"with s-like spin": {"all_electron_a_in_HSE06_MHz": -275, "VASP's_error_percent": {"HSE06": 3, "r²SCAN": 15, "PBEsol": 6}}, "with pure p spin": {"all_electron_a_in_HSE06_MHz": -58.8, "VASP's_error_percent": {"HSE06": 5, "r²SCAN": 69, "PBEsol": 19}}, "VASP's_error_in_b_in_HSE06_percent": 2}}, "²⁵Mg": {"I": "5/2", "γ/2π_MHz/T": -2.608, "Q_barn": 0.199, "natural_abundance_percent": 10.0, "tests_on_radicals": {"with s-like spin": {"all_electron_a_in_HSE06_MHz": -177, "VASP's_error_percent": {"HSE06": 0, "r²SCAN": -6, "PBEsol": 0}}, "VASP's_error_in_b_in_HSE06_percent": 1}}, "¹³C": {"I": "1/2", "γ/2π_MHz/T": 10.708, "natural_abundance_percent": 1.07, "tests_on_radicals": {"with s-like spin": {"all_electron_a_in_HSE06_MHz": 288, "VASP's_error_percent": {"HSE06": 1, "r²SCAN": 9, "PBEsol": 5}}, "with pure p spin": {"all_electron_a_in_HSE06_MHz": 83.2, "VASP's_error_percent": {"HSE06": 5, "r²SCAN": 40, "PBEsol": 19}}, "VASP's_error_in_b_in_HSE06_percent": 3}}}, "about_the_shells": "No symmetry was imposed on the runs. The approximate point group has those of the crystal's operations that keep the nearby atoms within 0.07 Å (0.2 Å in a flexible network, if its bonds match), and the main spins and their couplings within 15%, in HSE06 or on a mesh if one was run. Spins and tensors are averaged over it, since the supercell and its k-point often have less symmetry than the defect. Where they split like nuclei by more than that, the group found is too low. A shell is the nuclei of one element that lie about as far from the defect's middle and whose principal values match within about 5% of the largest, by symmetry or by chance. Its values are their mean, and its place, neighbours and axis are those of one of them. Only the defect's own atoms, those with the most spin and the most strongly coupled are given, and none that lies nearly as close to the defect's image in the next cell. The values are for one frozen structure, whose spin can be gathered on fewer atoms than ESR finds. A real centre that hops or tunnels between like distortions shows their average, and one on another of the host's sites may differ.", "approximate_point_group": "Cs", "shells": [{"nucleus": "¹⁷O", "count": 1, "role": "the defect's own", "place_Å": "0.34 -0.72 0.34", "from_the_nearest_atom_with_the_most_spin_Å": 2.09, "neighbours": "2 C at 1.42 Å and 1 Mg at 1.72 Å", "spin_on_each_atom": {"HSE06": 0.101, "DD-PBE0": 0.102, "r²SCAN": 0.1, "PBEsol": 0.108}, "spin_in_its_sphere_in_HSE06": {"s": 0.018, "p": 0.07}, "isotropic_a_MHz": {"HSE06": -56.1, "DD-PBE0": -56.5, "r²SCAN": -57.9, "PBEsol": -59.4}, "core's_part_of_a_in_HSE06_MHz": 3.37, "axial_b_MHz": {"HSE06": -5.16, "DD-PBE0": -5.17, "r²SCAN": -5.15, "PBEsol": -5.18}, "principal_values_in_HSE06_MHz": [-66.4, -51.1, -50.7], "axis_of_b_in_HSE06": "0.49 0.72 0.49", "quadrupole_coupling_eQVzz/h_MHz": {"HSE06": -12.4, "DD-PBE0": -12.3, "r²SCAN": -12.4, "PBEsol": -11.8}, "η_in_HSE06": 0.58}, {"nucleus": "²⁵Mg", "count": 1, "role": "the defect's own", "place_Å": "-0.34 0.72 -0.34", "from_the_nearest_atom_with_the_most_spin_Å": 2.35, "neighbours": "1 O at 1.72 Å and 10 C at 1.87 to 2.58 Å", "spin_on_each_atom": {"HSE06": 0.132, "DD-PBE0": 0.132, "r²SCAN": 0.125, "PBEsol": 0.133}, "spin_in_its_sphere_in_HSE06": {"s": -0.008, "p": 0.063, "d": 0.04}, "isotropic_a_MHz": {"HSE06": 7.13, "DD-PBE0": 5.93, "r²SCAN": 4.75, "PBEsol": 1.86}, "axial_b_MHz": {"HSE06": 1.61, "DD-PBE0": 1.56, "r²SCAN": 1.46, "PBEsol": 1.4}, "principal_values_in_HSE06_MHz": [10.4, 6.82, 4.21], "quadrupole_coupling_eQVzz/h_MHz": {"HSE06": -23.1, "DD-PBE0": -22.8, "r²SCAN": -22.8, "PBEsol": -21.4}, "η_in_HSE06": 0.3}, {"nucleus": "¹³C", "count": 1, "role": "the one with the most spin in HSE06", "place_Å": "1.32 0.84 1.32", "neighbours": "3 C at 1.49 to 1.50 Å and 1 Mg at 2.35 Å", "spin_on_each_atom": {"HSE06": 0.646, "DD-PBE0": 0.633, "r²SCAN": 0.648, "PBEsol": 0.58}, "spin_in_its_sphere_in_HSE06": {"s": 0.033, "p": 0.413}, "isotropic_a_MHz": {"HSE06": 46.0, "DD-PBE0": 42.4, "r²SCAN": 61.8, "PBEsol": 32.5}, "core's_part_of_a_in_HSE06_MHz": -30.2, "axial_b_MHz": {"HSE06": 25.3, "DD-PBE0": 25.0, "r²SCAN": 26.2, "PBEsol": 22.9}, "principal_values_in_HSE06_MHz": [96.7, 20.9, 20.5], "axis_of_b_in_HSE06": "0.57 0.60 0.57"}, {"nucleus": "¹³C", "count": 1, "place_Å": "-1.58 -0.32 -1.58", "from_the_nearest_atom_with_the_most_spin_Å": 4.27, "neighbours": "3 C at 1.50 to 1.51 Å and 1 Mg at 2.04 Å", "spin_on_each_atom": {"HSE06": 0.371, "DD-PBE0": 0.366, "r²SCAN": 0.352, "PBEsol": 0.34}, "spin_in_its_sphere_in_HSE06": {"s": 0.023, "p": 0.23}, "isotropic_a_MHz": {"HSE06": 37.6, "DD-PBE0": 34.9, "r²SCAN": 39.0, "PBEsol": 28.1}, "core's_part_of_a_in_HSE06_MHz": -16.1, "axial_b_MHz": {"HSE06": 14.2, "DD-PBE0": 14.0, "r²SCAN": 13.8, "PBEsol": 12.8}, "principal_values_in_HSE06_MHz": [66.0, 23.5, 23.2], "axis_of_b_in_HSE06": "0.56 0.61 0.56"}, {"nucleus": "¹³C", "count": 2, "place_Å": "-1.70 1.73 0.44", "from_the_nearest_atom_with_the_most_spin_Å": 3.27, "neighbours": "3 C at 1.47 to 1.51 Å and 1 Mg at 1.87 Å", "spin_on_each_atom": {"HSE06": 0.453, "DD-PBE0": 0.437, "r²SCAN": 0.434, "PBEsol": 0.382}, "spin_in_its_sphere_in_HSE06": {"s": 0.02, "p": 0.301}, "isotropic_a_MHz": {"HSE06": 23.1, "DD-PBE0": 20.1, "r²SCAN": 28.7, "PBEsol": 12.9}, "core's_part_of_a_in_HSE06_MHz": -22.1, "axial_b_MHz": {"HSE06": 18.7, "DD-PBE0": 18.1, "r²SCAN": 18.5, "PBEsol": 15.7}, "principal_values_in_HSE06_MHz": [60.6, 4.58, 4.28], "axis_of_b_in_HSE06": "-0.57 0.56 0.60"}, {"nucleus": "¹³C", "count": 2, "place_Å": "2.98 2.47 1.17", "from_the_nearest_atom_with_the_most_spin_Å": 2.33, "neighbours": "4 C at 1.53 to 1.55 Å", "spin_on_each_atom": {"HSE06": 0.043, "DD-PBE0": 0.043, "r²SCAN": 0.044, "PBEsol": 0.044}, "spin_in_its_sphere_in_HSE06": {"s": 0.006, "p": 0.025}, "isotropic_a_MHz": {"HSE06": 13.8, "DD-PBE0": 13.5, "r²SCAN": 15.0, "PBEsol": 12.7}, "core's_part_of_a_in_HSE06_MHz": -1.55, "axial_b_MHz": {"HSE06": 1.85, "DD-PBE0": 1.85, "r²SCAN": 1.9, "PBEsol": 1.82}, "principal_values_in_HSE06_MHz": [17.5, 12.0, 11.9], "axis_of_b_in_HSE06": "0.63 0.59 0.51"}, {"nucleus": "¹³C", "count": 2, "place_Å": "0.28 3.36 -3.32", "from_the_nearest_atom_with_the_most_spin_Å": 5.38, "neighbours": "4 C at 1.52 to 1.55 Å", "spin_on_each_atom": {"HSE06": 0.038, "DD-PBE0": 0.038, "r²SCAN": 0.04, "PBEsol": 0.037}, "spin_in_its_sphere_in_HSE06": {"s": 0.005, "p": 0.025}, "isotropic_a_MHz": {"HSE06": 9.39, "DD-PBE0": 9.04, "r²SCAN": 10.3, "PBEsol": 8.09}, "core's_part_of_a_in_HSE06_MHz": -1.66, "axial_b_MHz": {"HSE06": 1.77, "DD-PBE0": 1.76, "r²SCAN": 1.85, "PBEsol": 1.69}, "principal_values_in_HSE06_MHz": [12.9, 7.67, 7.57], "axis_of_b_in_HSE06": "-0.49 -0.61 0.63"}, {"nucleus": "¹³C", "count": 4, "place_Å": "-3.31 1.55 2.09", "from_the_nearest_atom_with_the_most_spin_Å": 4.74, "neighbours": "4 C at 1.52 to 1.55 Å", "spin_on_each_atom": {"HSE06": 0.037, "DD-PBE0": 0.037, "r²SCAN": 0.038, "PBEsol": 0.036}, "spin_in_its_sphere_in_HSE06": {"s": 0.004, "p": 0.025}, "isotropic_a_MHz": {"HSE06": 8.28, "DD-PBE0": 7.93, "r²SCAN": 8.95, "PBEsol": 6.95}, "core's_part_of_a_in_HSE06_MHz": -1.6, "axial_b_MHz": {"HSE06": 1.76, "DD-PBE0": 1.75, "r²SCAN": 1.82, "PBEsol": 1.66}, "principal_values_in_HSE06_MHz": [11.8, 6.58, 6.46], "axis_of_b_in_HSE06": "0.64 -0.44 -0.63"}], "zero_field_splitting": {"about": "It's for H = D(Sz² − S(S+1)/3) + E(Sx² − Sy²), and has only the electrons' magnetic dipole interaction, in one spin-polarised determinant. That leaves out spin–orbit coupling, which matters beside heavier atoms, or where two spins share one atom or a diatomic. It isn't corrected for spin contamination, which can change it by tens of per cent. A D or an E under about 150 MHz can be wholly the supercell's, and where E is near D/3, D's sign means little. Unless symmetry makes it zero, a small E beside a large D is rough, and is given only as a bound. It missed its check against 8 measured centres in diamond, SiC and h-BN: HSE06's median error in D's size was 42%, with 6 too large, and PBEsol's was 23%.", "D_MHz": {"HSE06": -728, "DD-PBE0": -708, "r²SCAN": -782, "PBEsol": -663}, "size_of_E_MHz": {"HSE06": 229, "DD-PBE0": 211, "r²SCAN": 222, "PBEsol": 171}, "axis_in_HSE06": "0.61 0.49 0.61"}, "agreement_between_methods": {"about": "Each is against HSE06. The overlap is 1 − Σ|s − s′|/Σ(|s| + |s′|) over all atoms, and is 1 where their spins are the same. The counts and the mean are over the shells above that have a principal value of 5 MHz or more in HSE06, and the mean is of the changes' sizes, in the principal value whose axis lies nearest to that of HSE06's largest.", "DD-PBE0": {"overlap_of_the_atoms'_spins": 0.98, "shells_with_the_same_sign_of_a": "8 of 8", "same_strongest_shell": true, "mean_change_in_the_largest_principal_value_percent": 5}, "r²SCAN": {"overlap_of_the_atoms'_spins": 0.97, "shells_with_the_same_sign_of_a": "8 of 8", "same_strongest_shell": true, "mean_change_in_the_largest_principal_value_percent": 10}, "PBEsol": {"overlap_of_the_atoms'_spins": 0.92, "shells_with_the_same_sign_of_a": "8 of 8", "same_strongest_shell": true, "mean_change_in_the_largest_principal_value_percent": 19}}, "host_crystal": {"space_group": "Fd-3m", "primitive_cell_Å": ["0.0000 1.7799 -1.7799", "-1.7799 -1.7799 0.0000", "0.0000 1.7799 1.7799"], "supercell_matrix": [[-3, 0, 3], [-3, 0, -3], [-3, -6, -3]], "nearest_image_Å": 10.7}, "run_times": ["a rough start in PBEsol or PBEsol+U, an HSE06 relaxation, and the couplings in HSE06 and then in the three other methods, in VASP (216 atoms): 3,362 s on 16 vCPUs (AMD EPYC).", "a rough start in PBEsol or PBEsol+U and an HSE06 relaxation of the other state, in VASP (216 atoms): 1,656 s on 16 vCPUs (Intel Xeon)."]}